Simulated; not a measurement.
{"property": "hyperfine couplings of a paramagnetic defect, as ESR and ENDOR would see them", "host": "silicon", "formula": "Si", "defect": "Se on a site of Si next to a vacancy of Si", "symbol": "Se_Si–v_Si", "charge": 1, "spin_S": "1/2", "method": "Every coupling is calculated by DFT, and not measured, in the plane-wave PAW program VASP 6.6.1 (a patched build), with the tensors as in Szász, Hornos, Marsman and Gali (Phys. Rev. B 88, 075202). Each is under its method's name: the screened hybrid HSE06; DD-PBE0, an unscreened hybrid with a share of 1/ε∞ = 0.089 of exact exchange (with ε∞ from HSE06 in our DFT code); the meta-GGA r²SCAN; or the GGA PBEsol. With less exact exchange a trapped carrier tends to spread further. The cell has 216 sites, on r²SCAN's lattice from our DFT code, with the Γ point alone, a cutoff of 280 eV and the PAW files Se_GW and Si_GW. The starting structure and the spin came from an earlier search over sites, shapes and spins, in r²SCAN and HSE06 in our DFT code. HSE06 relaxed it at that spin, aiming at forces under 0.05 eV/Å. Each method was then made self-consistent at that one structure and spin, from HSE06's orbitals. To show the one k-point's error, which is probably smaller in the hybrids, PBEsol was also run on a 2×2×2 Monkhorst–Pack mesh. It leaves out the frozen core's polarisation at Se and Si. The calculation is scalar-relativistic, with no spin–orbit coupling, and so has no g shift and no orbital term. It has no vibrations either. Nuclear spins, moments and abundances are from EasySpin's table, after Stone (IAEA INDC(NDS)-0658 and 0650).", "lab_check": "For nuclei other than transition-metal guests' own, the method passed its check against 73 measured couplings of 45 centres: HSE06's median error in a coupling's size was 7%, with 65 within 30%. DD-PBE0's was 7%, r²SCAN's 10% and PBEsol's 19%. HSE06's median error in 16 measured quadrupole couplings' sizes was 8%, and 58 of 71 centres had the point group of their source's model. Signs weren't checked, and many of the measured values were read from abstracts or from others' tables. Another 8 measured centres have no finished calculation.", "known_error": "In tests in HSE06 on a few centres, the largest coupling of the atom with the most spin changed by up to 7% in a cell twice as large (5 centres, in SiC, AlN, Si₃N₄ and HfO₂), by up to 3% with a higher cutoff and finer grids (9 centres), and by under 1% when relaxed further (10). In the first two of those tests, weaker couplings changed by up to 11% and 6%. All of those were at the Γ point. For five more centres in smaller cells of InGaZnO₄, In₂O₃ and ZnO, three of them at a mean-value point, the higher cutoff and finer grids changed none by over 4%. In narrower gaps the spin reaches further, and the errors are larger: for Se⁺ in Si, in PBEsol, 512 sites on a mesh changed the nearest Si's coupling by about 20%, and a weaker one by over a factor of two. Each PAW file was tested on a few small radicals or free ions, against all-electron X2C in PySCF in the same functional, with the coupling's operator by our own code. Each isotope below has VASP's error in a for the worst test with s-like spin, and for the worst with pure p or d spin, whose a comes from polarisation alone, where there was such a test. Those errors are percentages of the all-electron HSE06 value, and a positive one lies on the side away from zero. With p or d spin, much of r²SCAN's and PBEsol's difference from HSE06 in a is this error in the core's treatment, so b and the atoms' spins compare the functionals more fairly. The field gradients weren't tested in that way. Quadrupole couplings of B, Zn, Ga, Ge and In may be somewhat off. Searching 61 defects again, with three times the random moves, found a lower state at 7 of their 183 stable charges (4%).", "definitions": "Couplings are for H = S·A·I, with the state's whole spin S, and include the sign of the isotope's magnetic moment. The isotropic part a is the contact term. The axial part b is half of the dipolar principal value of largest size, so an axial tensor has a + 2b along its axis and a − b across it. At g = 2, 28.0 MHz splits a line by 1 mT. Vzz is the electric field gradient's principal value of largest size, and η is |Vxx − Vyy|/|Vzz|. In the methods other than HSE06, b and Vzz are from the principal values whose axes lie nearest to HSE06's. An atom's spin is the net spin, in electrons, of all the space that is nearer to it than to any other atom, so a vacancy's is shared among its neighbours. The parts by angular momentum are those within its PAW sphere, which misses much of a diffuse orbital and can take in some of a neighbour's. Places are in Å from the defect's middle. They and the axes are in the Cartesian frame of the primitive cell below. A small v is a vacancy.", "structure_in_HSE06": {"in_words": "One Se lies on a 4-fold site of Si, with 3 Si at 2.43 to 2.44 Å. A 4-fold site of Si is empty, 2.36 Å from the Se.", "atoms_as_element_x_y_z_spin": ["Se -0.68 -0.68 0.68 0.01", "Si 1.76 -0.35 -2.07 0.03", "Si -0.35 1.76 -2.07 0.03", "Si 2.08 2.08 0.68 0.54", "Si 0.66 -2.10 2.12 0.00", "Si -2.10 0.66 2.12 0.00", "Si -2.11 -2.11 -0.68 0.00"]}, "spin_on_all_atoms_by_element": {"HSE06": {"Se": 0.01, "Si": 0.99}, "DD-PBE0": {"Se": 0.01, "Si": 0.99}, "r²SCAN": {"Se": 0.01, "Si": 0.99}, "PBEsol": {"Se": 0.01, "Si": 0.99}, "PBEsol on the mesh": {"Se": 0.01, "Si": 0.99}}, "isotopes": {"⁷⁷Se": {"I": "1/2", "γ/2π_MHz/T": 8.157, "natural_abundance_percent": 7.63, "tests_on_radicals": {"with s-like spin": {"all_electron_a_in_HSE06_MHz": 1098, "VASP's_error_percent": {"HSE06": 2, "r²SCAN": -3, "PBEsol": 5}}, "with pure p spin": {"all_electron_a_in_HSE06_MHz": -26.3, "VASP's_error_percent": {"HSE06": 36, "r²SCAN": 220, "PBEsol": -86}}, "VASP's_error_in_b_in_HSE06_percent": 2}}, "²⁹Si": {"I": "1/2", "γ/2π_MHz/T": -8.465, "natural_abundance_percent": 4.6832, "tests_on_radicals": {"with s-like spin": {"all_electron_a_in_HSE06_MHz": -416, "VASP's_error_percent": {"HSE06": 1, "r²SCAN": -5, "PBEsol": 2}}, "with pure p spin": {"all_electron_a_in_HSE06_MHz": -145, "VASP's_error_percent": {"HSE06": 3, "r²SCAN": -15, "PBEsol": 8}}, "VASP's_error_in_b_in_HSE06_percent": -1}}}, "about_the_shells": "No symmetry was imposed on the runs. The approximate point group has those of the crystal's operations that keep the nearby atoms within 0.07 Å (0.2 Å in a flexible network, if its bonds match), and the main spins and their couplings within 15%, in HSE06 or on a mesh if one was run. Spins and tensors are averaged over it, since the supercell and its k-point often have less symmetry than the defect. Where they split like nuclei by more than that, the group found is too low. A shell is the nuclei of one element that lie about as far from the defect's middle and whose principal values match within about 5% of the largest, by symmetry or by chance. Its values are their mean, and its place, neighbours and axis are those of one of them. Only the defect's own atoms, those with the most spin and the most strongly coupled are given, and none that lies nearly as close to the defect's image in the next cell. The values are for one frozen structure, whose spin can be gathered on fewer atoms than ESR finds. A real centre that hops or tunnels between like distortions shows their average, and one on another of the host's sites may differ.", "approximate_point_group": "Cs", "shells": [{"nucleus": "⁷⁷Se", "count": 1, "role": "the defect's own", "caution": "Some of these results are doubtful; see the notes after them.", "place_Å": "-0.68 -0.68 0.68", "from_the_nearest_atom_with_the_most_spin_Å": 3.9, "neighbours": "3 Si at 2.43 to 2.44 Å", "spin_on_each_atom": {"HSE06": 0.009, "DD-PBE0": 0.009, "r²SCAN": 0.009, "PBEsol": 0.01, "PBEsol on the mesh": 0.01}, "spin_in_its_sphere_in_HSE06": {"s": 0.001, "p": 0.001, "d": 0.001}, "isotropic_a_MHz": {"HSE06": 16.3, "DD-PBE0": 22.0, "r²SCAN": 24.6, "PBEsol": 50.0, "PBEsol on the mesh": 22.8}, "axial_b_MHz": {"HSE06": 0.84, "DD-PBE0": 0.8, "r²SCAN": 0.62, "PBEsol": -0.47, "PBEsol on the mesh": 0.56}, "principal_values_in_HSE06_MHz": [18.0, 15.8, 15.2], "axis_of_b_in_HSE06": "0.71 0.71 -0.03", "notes_on_the_results": {"caution": ["Between the one k-point and the mesh, PBEsol differs by over a third in this shell's largest hyperfine coupling, so every method is rough there."]}}, {"nucleus": "²⁹Si", "count": 1, "role": "the one with the most spin in HSE06", "place_Å": "2.08 2.08 0.68", "neighbours": "3 Si at 2.34 Å", "spin_on_each_atom": {"HSE06": 0.539, "DD-PBE0": 0.485, "r²SCAN": 0.523, "PBEsol": 0.382, "PBEsol on the mesh": 0.429}, "spin_in_its_sphere_in_HSE06": {"s": 0.036, "p": 0.179, "d": -0.002}, "isotropic_a_MHz": {"HSE06": -299, "DD-PBE0": -261, "r²SCAN": -325, "PBEsol": -219, "PBEsol on the mesh": -244}, "axial_b_MHz": {"HSE06": -57.1, "DD-PBE0": -51.8, "r²SCAN": -55.6, "PBEsol": -40.6, "PBEsol on the mesh": -45.2}, "principal_values_in_HSE06_MHz": [-413, -242, -242], "axis_of_b_in_HSE06": "0.58 0.58 0.58"}, {"nucleus": "²⁹Si", "count": 2, "place_Å": "-0.35 1.76 -2.07", "from_the_nearest_atom_with_the_most_spin_Å": 3.68, "neighbours": "3 Si at 2.36 to 2.48 Å", "spin_on_each_atom": {"HSE06": 0.03, "DD-PBE0": 0.032, "r²SCAN": 0.029, "PBEsol": 0.035, "PBEsol on the mesh": 0.037}, "spin_in_its_sphere_in_HSE06": {"s": 0.004, "p": 0.005, "d": 0.002}, "isotropic_a_MHz": {"HSE06": -35.7, "DD-PBE0": -37.2, "r²SCAN": -43.1, "PBEsol": -41.0, "PBEsol on the mesh": -44.2}, "axial_b_MHz": {"HSE06": -2.34, "DD-PBE0": -2.47, "r²SCAN": -2.37, "PBEsol": -2.72, "PBEsol on the mesh": -2.44}, "principal_values_in_HSE06_MHz": [-40.4, -34.2, -32.5], "axis_of_b_in_HSE06": "0.68 -0.55 0.48"}, {"nucleus": "²⁹Si", "count": 2, "place_Å": "2.05 4.77 3.41", "from_the_nearest_atom_with_the_most_spin_Å": 3.83, "neighbours": "4 Si at 2.35 to 2.36 Å", "spin_on_each_atom": {"HSE06": 0.037, "DD-PBE0": 0.037, "r²SCAN": 0.038, "PBEsol": 0.035, "PBEsol on the mesh": 0.038}, "spin_in_its_sphere_in_HSE06": {"s": 0.003, "p": 0.014, "d": 0.001}, "isotropic_a_MHz": {"HSE06": -27.5, "DD-PBE0": -25.5, "r²SCAN": -30.0, "PBEsol": -24.1, "PBEsol on the mesh": -27.1}, "axial_b_MHz": {"HSE06": -4.91, "DD-PBE0": -4.83, "r²SCAN": -4.92, "PBEsol": -4.22, "PBEsol on the mesh": -4.58}, "principal_values_in_HSE06_MHz": [-37.3, -23.0, -22.1], "axis_of_b_in_HSE06": "0.58 0.58 0.57"}, {"nucleus": "²⁹Si", "count": 1, "place_Å": "4.77 4.77 0.68", "from_the_nearest_atom_with_the_most_spin_Å": 3.81, "neighbours": "4 Si at 2.36 Å", "spin_on_each_atom": {"HSE06": 0.036, "DD-PBE0": 0.036, "r²SCAN": 0.036, "PBEsol": 0.034, "PBEsol on the mesh": 0.036}, "spin_in_its_sphere_in_HSE06": {"s": 0.003, "p": 0.014, "d": 0.001}, "isotropic_a_MHz": {"HSE06": -25.4, "r²SCAN": -27.5, "PBEsol on the mesh": -24.3}, "axial_b_MHz": {"HSE06": -4.78, "DD-PBE0": -4.73, "r²SCAN": -4.79, "PBEsol": -4.19, "PBEsol on the mesh": -4.5}, "principal_values_in_HSE06_MHz": [-34.9, -21.0, -20.2], "axis_of_b_in_HSE06": "0.57 0.57 0.59"}, {"nucleus": "²⁹Si", "count": 2, "place_Å": "-1.97 0.65 -3.40", "from_the_nearest_atom_with_the_most_spin_Å": 5.92, "neighbours": "4 Si at 2.34 to 2.38 Å", "spin_on_each_atom": {"HSE06": 0.024, "DD-PBE0": 0.024, "r²SCAN": 0.025, "PBEsol": 0.024, "PBEsol on the mesh": 0.025}, "spin_in_its_sphere_in_HSE06": {"s": 0.002, "p": 0.01}, "isotropic_a_MHz": {"PBEsol": -15.0, "PBEsol on the mesh": -22.3}, "axial_b_MHz": {"HSE06": -3.28, "DD-PBE0": -3.41, "r²SCAN": -3.43, "PBEsol": -3.44, "PBEsol on the mesh": -3.09}, "principal_values_in_HSE06_MHz": [-24.6, -14.8, -14.6], "axis_of_b_in_HSE06": "0.64 0.49 0.60"}, {"nucleus": "²⁹Si", "count": 2, "place_Å": "6.13 0.68 4.76", "from_the_nearest_atom_with_the_most_spin_Å": 5.92, "neighbours": "4 Si at 2.35 to 2.36 Å", "spin_on_each_atom": {"HSE06": 0.016, "DD-PBE0": 0.016, "r²SCAN": 0.016, "PBEsol": 0.017, "PBEsol on the mesh": 0.017}, "spin_in_its_sphere_in_HSE06": {"s": 0.001, "p": 0.006}, "isotropic_a_MHz": {"HSE06": -11.0, "DD-PBE0": -11.1, "r²SCAN": -12.5, "PBEsol": -12.0, "PBEsol on the mesh": -14.0}, "axial_b_MHz": {"HSE06": -2.0, "DD-PBE0": -2.05, "r²SCAN": -2.04, "PBEsol": -1.97, "PBEsol on the mesh": -1.8}, "principal_values_in_HSE06_MHz": [-15.0, -9.26, -8.84], "axis_of_b_in_HSE06": "0.62 -0.48 0.62"}, {"nucleus": "²⁹Si", "count": 1, "place_Å": "6.13 6.13 -0.69", "from_the_nearest_atom_with_the_most_spin_Å": 5.89, "neighbours": "4 Si at 2.35 to 2.36 Å", "spin_on_each_atom": {"HSE06": 0.015, "DD-PBE0": 0.015, "r²SCAN": 0.015, "PBEsol": 0.014, "PBEsol on the mesh": 0.015}, "spin_in_its_sphere_in_HSE06": {"s": 0.001, "p": 0.005}, "isotropic_a_MHz": {"HSE06": -11.0, "DD-PBE0": -11.2, "r²SCAN": -12.3, "PBEsol": -12.7, "PBEsol on the mesh": -12.2}, "axial_b_MHz": {"HSE06": -1.83, "DD-PBE0": -1.81, "r²SCAN": -1.82, "PBEsol": -1.58, "PBEsol on the mesh": -1.74}, "principal_values_in_HSE06_MHz": [-14.7, -9.4, -9.03], "axis_of_b_in_HSE06": "0.62 0.62 -0.48"}], "agreement_between_methods": {"about": "Each is against HSE06. The overlap is 1 − Σ|s − s′|/Σ(|s| + |s′|) over all atoms, and is 1 where their spins are the same. The counts and the mean are over the shells above that have a principal value of 5 MHz or more in HSE06, and the mean is of the changes' sizes, in the principal value whose axis lies nearest to that of HSE06's largest.", "DD-PBE0": {"overlap_of_the_atoms'_spins": 0.95, "shells_with_the_same_sign_of_a": "8 of 8", "same_strongest_shell": true, "mean_change_in_the_largest_principal_value_percent": 8}, "r²SCAN": {"overlap_of_the_atoms'_spins": 0.96, "shells_with_the_same_sign_of_a": "8 of 8", "same_strongest_shell": true, "mean_change_in_the_largest_principal_value_percent": 14}, "PBEsol": {"overlap_of_the_atoms'_spins": 0.84, "shells_with_the_same_sign_of_a": "8 of 8", "same_strongest_shell": true, "mean_change_in_the_largest_principal_value_percent": 34}}, "host_crystal": {"space_group": "Fd-3m", "primitive_cell_Å": ["0.0000 2.7221 -2.7221", "-2.7221 -2.7221 0.0000", "0.0000 2.7221 2.7221"], "supercell_matrix": [[-3, -6, -3], [-3, 0, 3], [-3, 0, -3]], "nearest_image_Å": 16.3}, "run_times": ["a rough start in PBEsol or PBEsol+U, an HSE06 relaxation, and the couplings in HSE06 and then in the three other methods, and in PBEsol on a mesh, in VASP (215 atoms): 3,763 s on 32 vCPUs (AMD EPYC)."]}